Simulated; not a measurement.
{"series": "Sb adatoms at steps of Hf", "what_changes": "the step", "about": "These values are gathered from the members' own records, and the series may have further members that aren't given here. A pair of members is compared in the methods that have both. The methods disagree on it if two put it in opposite orders, each by more than any stated margin, and it's otherwise too close to tell if one is within that margin. Signs are counted likewise. A percentage is null where the mean size is within the margin. Agreement between methods doesn't show that they're right.", "quantities": [{"quantity": "barrier for hopping along the step's foot, in eV", "methods_and_checks": ["Plane-wave PAW in the DFT code. Sites and paths were searched on a learned potential that was corrected to each member's first method, and were converged in every semilocal one, while any hybrid's values are single points. The steps lie only four to six rows apart, and wider terraces weren't tried. That, the slab's thinness and its k-mesh can each move a small value by a large part of itself. A barrier for hopping is the highest saddle on the lowest route that was found from the adatom's lowest site to a copy of it, less that site's energy. Against 5 measured barriers along steps, r²SCAN+rVV10's median error is 35% (0.27 eV), and against 10 measured Ehrlich–Schwoebel barriers it is 0.15 eV (120% of their mean size), with 0.68 eV the worst. PBEsol's are 39% and 136%, and RPBE's 30% and 98%. Always guessing the median measured value would err by 18% and 0.05 eV (44%), so both miss our marks. It was noticed afterwards that one measured descent probably counts from a trap at the step's brink. Counted so, r²SCAN+rVV10's median error falls to 0.10 eV (85%), which still misses. Real steps have kinks, at which descent can be easier."], "members": [{"member": "a B step (with a triangular microfacet) of Hf(0001)", "note": "Its own record lists a doubt.", "PBEsol": 0.401, "r²SCAN+rVV10": 0.515, "RPBE": 0.374}, {"member": "an A step (with a square microfacet) of Hf(0001)", "note": "Its own record lists a doubt.", "PBEsol": 0.318, "RPBE": 0.309}]}, {"quantity": "Ehrlich–Schwoebel barrier, by a hop, in eV", "methods_and_checks": ["Plane-wave PAW in the DFT code. Sites and paths were searched on a learned potential that was corrected to each member's first method, and were converged in every semilocal one, while any hybrid's values are single points. The steps lie only four to six rows apart, and wider terraces weren't tried. That, the slab's thinness and its k-mesh can each move a small value by a large part of itself. An Ehrlich–Schwoebel barrier is the descent's saddle less that of the terrace's hop. Against 5 measured barriers along steps, r²SCAN+rVV10's median error is 35% (0.27 eV), and against 10 measured Ehrlich–Schwoebel barriers it is 0.15 eV (120% of their mean size), with 0.68 eV the worst. PBEsol's are 39% and 136%, and RPBE's 30% and 98%. Always guessing the median measured value would err by 18% and 0.05 eV (44%), so both miss our marks. It was noticed afterwards that one measured descent probably counts from a trap at the step's brink. Counted so, r²SCAN+rVV10's median error falls to 0.10 eV (85%), which still misses. Real steps have kinks, at which descent can be easier."], "members": [{"member": "a B step (with a triangular microfacet) of Hf(0001)", "note": "Its own record lists a doubt.", "PBEsol": 0.679, "r²SCAN+rVV10": 0.642, "RPBE": 0.548}, {"member": "an A step (with a square microfacet) of Hf(0001)", "note": "Its own record lists a doubt.", "PBEsol": 0.863, "r²SCAN+rVV10": 0.796, "RPBE": 0.696}], "agreement": {"margin": 0.02, "all methods": {"on_each_member's_sign": {"agree": 2, "disagree": 0}, "on_each_pair's_order": {"agree": 1, "disagree": 0}}, "r²SCAN+rVV10 against PBEsol": {"on_each_member's_sign": {"agree": 2, "disagree": 0}, "on_each_pair's_order": {"agree": 1, "disagree": 0}, "mean_difference": -0.052, "mean_absolute_difference_as_percent_of_the_mean_size": 6.7, "mean_absolute_difference_in_changes_between_members_as_percent_of_their_mean_size": 16.3}, "RPBE against PBEsol": {"on_each_member's_sign": {"agree": 2, "disagree": 0}, "on_each_pair's_order": {"agree": 1, "disagree": 0}, "mean_difference": -0.149, "mean_absolute_difference_as_percent_of_the_mean_size": 19.3, "mean_absolute_difference_in_changes_between_members_as_percent_of_their_mean_size": 19.6}}}, {"quantity": "Ehrlich–Schwoebel barrier, by exchange, in eV", "methods_and_checks": ["Plane-wave PAW in the DFT code. Sites and paths were searched on a learned potential that was corrected to each member's first method, and were converged in every semilocal one, while any hybrid's values are single points. The steps lie only four to six rows apart, and wider terraces weren't tried. That, the slab's thinness and its k-mesh can each move a small value by a large part of itself. An Ehrlich–Schwoebel barrier is the descent's saddle less that of the terrace's hop. Against 5 measured barriers along steps, r²SCAN+rVV10's median error is 35% (0.27 eV), and against 10 measured Ehrlich–Schwoebel barriers it is 0.15 eV (120% of their mean size), with 0.68 eV the worst. PBEsol's are 39% and 136%, and RPBE's 30% and 98%. Always guessing the median measured value would err by 18% and 0.05 eV (44%), so both miss our marks. It was noticed afterwards that one measured descent probably counts from a trap at the step's brink. Counted so, r²SCAN+rVV10's median error falls to 0.10 eV (85%), which still misses. Real steps have kinks, at which descent can be easier."], "members": [{"member": "a B step (with a triangular microfacet) of Hf(0001)", "note": "Its own record lists a doubt.", "PBEsol": 0.07, "r²SCAN+rVV10": 0.088, "RPBE": 0.117}, {"member": "an A step (with a square microfacet) of Hf(0001)", "note": "Its own record lists a doubt.", "RPBE": 0.397}]}, {"quantity": "energy at the step's foot, from the terrace, in eV", "methods_and_checks": ["Plane-wave PAW in the DFT code. Sites and paths were searched on a learned potential that was corrected to each member's first method, and were converged in every semilocal one, while any hybrid's values are single points. The steps lie only four to six rows apart, and wider terraces weren't tried. That, the slab's thinness and its k-mesh can each move a small value by a large part of itself. It is negative where the step's foot binds the adatom more strongly than the terrace does. It wasn't checked against measurements."], "members": [{"member": "a B step (with a triangular microfacet) of Hf(0001)", "note": "Its own record lists a doubt.", "PBEsol": -0.782, "r²SCAN+rVV10": -0.822, "RPBE": -0.605}, {"member": "an A step (with a square microfacet) of Hf(0001)", "note": "Its own record lists a doubt.", "PBEsol": -0.718, "r²SCAN+rVV10": -0.706, "RPBE": -0.554}], "agreement": {"margin": 0.02, "all methods": {"on_each_member's_sign": {"agree": 2, "disagree": 0}, "on_each_pair's_order": {"agree": 1, "disagree": 0}}, "r²SCAN+rVV10 against PBEsol": {"on_each_member's_sign": {"agree": 2, "disagree": 0}, "on_each_pair's_order": {"agree": 1, "disagree": 0}, "mean_difference": -0.014, "mean_absolute_difference_as_percent_of_the_mean_size": 3.5, "mean_absolute_difference_in_changes_between_members_as_percent_of_their_mean_size": 81.2}, "RPBE against PBEsol": {"on_each_member's_sign": {"agree": 2, "disagree": 0}, "on_each_pair's_order": {"agree": 1, "disagree": 0}, "mean_difference": 0.17, "mean_absolute_difference_as_percent_of_the_mean_size": 22.7, "mean_absolute_difference_in_changes_between_members_as_percent_of_their_mean_size": 20.3}}}, {"quantity": "adsorption energy at the step's foot, in eV", "methods_and_checks": ["Plane-wave PAW in the DFT code. Sites and paths were searched on a learned potential that was corrected to each member's first method, and were converged in every semilocal one, while any hybrid's values are single points. The steps lie only four to six rows apart, and wider terraces weren't tried. That, the slab's thinness and its k-mesh can each move a small value by a large part of itself. An adsorption energy is from the clean slab and the free atom, and is negative where the atom binds. Against 26 measured adsorption energies of metal atoms, nearly all on metals, r²SCAN+rVV10's median error is 26% (0.53 eV; always guessing the measured median gives 15%), and it binds too strongly in 21. That misses our mark of 10%."], "members": [{"member": "a B step (with a triangular microfacet) of Hf(0001)", "note": "Its own record lists a doubt.", "PBEsol": -5.413, "r²SCAN+rVV10": -5.418, "RPBE": -4.522}, {"member": "an A step (with a square microfacet) of Hf(0001)", "note": "Its own record lists a doubt.", "PBEsol": -5.306, "r²SCAN+rVV10": -5.249, "RPBE": -4.421}], "agreement": {"margin": 0.02, "all methods": {"on_each_member's_sign": {"agree": 2, "disagree": 0}, "on_each_pair's_order": {"agree": 1, "disagree": 0}}, "r²SCAN+rVV10 against PBEsol": {"on_each_member's_sign": {"agree": 2, "disagree": 0}, "on_each_pair's_order": {"agree": 1, "disagree": 0}, "mean_difference": 0.026, "mean_absolute_difference_as_percent_of_the_mean_size": 0.6, "mean_absolute_difference_in_changes_between_members_as_percent_of_their_mean_size": 57.9}, "RPBE against PBEsol": {"on_each_member's_sign": {"agree": 2, "disagree": 0}, "on_each_pair's_order": {"agree": 1, "disagree": 0}, "mean_difference": 0.888, "mean_absolute_difference_as_percent_of_the_mean_size": 16.6, "mean_absolute_difference_in_changes_between_members_as_percent_of_their_mean_size": 5.6}}}]}